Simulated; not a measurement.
{"formula": "PbS", "space_group": "Fm-3m", "property": "a dopant's or impurity's charge states, levels and formation energy", "of": {"defect": "Er on Pb's site"}, "series": ["Guests on Pb's site in PbS (Fm-3m)", "Er on Pb's site in different crystals"], "results": {"r²SCAN+rVV10": {"method": {"name": "r²SCAN+rVV10 supercell at one k-point, searched from several starting structures in PBEsol, corrected for its size, and set against HSE06's band edges, with the energies of the states that are stable or nearly so from a larger supercell of 128 atoms at four k-points, with the 4f electrons of Er held in the core, as many as Er³⁺ has", "program": "VASP 6.6.1 for the supercells and the alignment of the band edges, and our DFT code for the host's permittivities, gap in HSE06 and competing phases, with our own scripts for the search, the relaxations and the size correction", "known_error": "As it's run here, 16 levels of single donors were 0.12 eV from measured ones on average, or 39% of their mean depth. It gave no value for 4 more, which may be the harder ones. For impurities of all sorts it missed our pass mark in Ge, since it lacked over a fifth of the levels and it often mistook the change from one guest to another: 29 levels were 24% of the gap off on average, and mostly too high. The tests of the method as it's run here weren't blind: the calculation, and our rules for which values count, were refined after results on those cases had been seen, though nothing was fitted to them. With earlier builds and no larger supercell, a blind test missed our pass mark on 20 donors, whose depths were 0.15 eV from measured ones on average (75% of the mean depth). Any level at which the 4f shell of Er gains or loses an electron is missing, and so is any charge that needs one. Formation energies were checked only for 8 interstitial 3d metals in Si, and were 0.43 eV (16%) from measured ones on average, and mostly too low.", "formation_energies": "They are VASP's, all raised by 0.07 eV, which is our DFT code's difference from it on single points at a charge of +1, each with its own elements. That is because VASP's PAW files here are lighter."}, "values": {"host_band_gap_in_HSE06_eV": 0.8, "stable_charges": [1, 0], "further_charges_may_be_stable": true, "transition_levels": [{"charges": "+1/0", "rests_on": "a hydrogen-like model with r²SCAN's band mass", "above_valence_band_eV": 0.8, "below_conduction_band_eV": 0.0, "kind": "shallow donor"}], "formation_energy_with_fermi_level_at_valence_band_top_eV": {"+1": -0.6, "0": 0.2}, "formation_energy_with_fermi_level_in_mid_gap_eV": -0.2, "growth_for_these_energies": {"favours_the_defect": "most", "chemical_potentials_from_elements_at_0_K_eV": {"Er": -3.95, "Pb": 0.0}, "in_equilibrium_with": ["elemental Pb", "solid PbEr₂S₄ from the Materials Project"]}}, "bader_charges": {"method": "Bader's partition of r²SCAN+rVV10's density in our DFT code, on VASP's structures and spins, in units of e. They are usually much smaller than formal charges.", "by_the_cell's_charge": {"+1": {"guest": 1.96, "atom_that_it_replaces": 1.06, "nearest_neighbours": [{"element": "S", "count": 6, "mean_charge": -1.13, "in_the_perfect_crystal": -1.06}]}}}, "second_code": {"method": "Our DFT code repeated the stable states in r²SCAN+rVV10 as single points on VASP's structures and spins, with its own PAW files and its own energies of the elements. It then searched each for a lower electronic state, with the spin free and the atoms held. The structures, the band edges, any change in a larger supercell and any hydrogen-like estimate are taken from the first calculation, so those aren't checked.", "formation_energy_from_the_elements_in_mid_gap": {"VASP_eV": -4.22, "dft_eV": -4.14, "difference_as_percent": 1.8}, "search_by_charge": {"+1": "It found no state more than 0.05 eV lower."}}}, "HSE06": {"method": {"name": "HSE06 supercell at one k-point, with the atoms relaxed from where r²SCAN+rVV10 left them after a search in PBEsol, and corrected for its size, with r²SCAN+rVV10's changes of energy in a larger supercell of 128 atoms at four k-points, with the 4f electrons of Er held in the core, as many as Er³⁺ has", "program": "Our DFT code, after the semilocal runs in VASP 6.6.1, with our own scripts for the search, the relaxations and the size correction", "known_error": "As it's run here, 19 levels of single donors were 0.10 eV from measured ones on average, or 32% of their mean depth. It gave no value for 1 more, which may be the harder ones. For impurities of all sorts it missed our pass mark in Ge, since it lacked over a fifth of the levels and it often mistook the change from one guest to another: 30 levels were 24% of the gap off on average, and mostly too high. The tests of the method as it's run here weren't blind: the calculation, and our rules for which values count, were refined after results on those cases had been seen, though nothing was fitted to them. With an earlier build of VASP, no larger supercell and the atoms held, a blind test missed our pass mark on 20 donors, whose depths were 0.13 eV from measured ones on average (59% of the mean depth). Any level at which the 4f shell of Er gains or loses an electron is missing, and so is any charge that needs one."}, "values": {"host_band_gap_eV": 0.8, "stable_charges": [1, 0], "further_charges_may_be_stable": true, "transition_levels": [{"charges": "+1/0", "rests_on": "a hydrogen-like model with r²SCAN's band mass", "above_valence_band_eV": 0.8, "below_conduction_band_eV": 0.0, "kind": "shallow donor"}]}}, "DD-RSH-CAM": {"method": {"name": "DD-RSH-CAM supercell at one k-point, with the atoms relaxed from where r²SCAN+rVV10 left them after a search in PBEsol, and corrected for its size, with r²SCAN+rVV10's changes of energy in a larger supercell of 128 atoms at four k-points, with the 4f electrons of Er held in the core, as many as Er³⁺ has", "program": "Our DFT code, after the semilocal runs in VASP 6.6.1, with our own scripts for the search, the relaxations and the size correction", "known_error": "As it's run here, 20 levels of single donors were 0.15 eV from measured ones on average, or 50% of their mean depth, and mostly too deep. For impurities of all sorts it missed our pass mark in Ge, since it lacked over a fifth of the levels and it often mistook the change from one guest to another: 30 levels were 23% of the gap off on average, and mostly too high. The tests of the method as it's run here weren't blind: the calculation, and our rules for which values count, were refined after results on those cases had been seen, though nothing was fitted to them. With an earlier build of VASP, no larger supercell and the atoms held, a blind test missed our pass mark on 17 donors, whose depths were 0.19 eV from measured ones on average (79% of the mean depth). Any level at which the 4f shell of Er gains or loses an electron is missing, and so is any charge that needs one."}, "values": {"host_band_gap_eV": 0.59, "stable_charges": [1, 0], "further_charges_may_be_stable": true, "transition_levels": [{"charges": "+1/0", "rests_on": "a hydrogen-like model with r²SCAN's band mass", "above_valence_band_eV": 0.59, "below_conduction_band_eV": 0.0, "kind": "shallow donor"}]}}}, "agreement": "The functionals r²SCAN+rVV10, HSE06 and DD-RSH-CAM agree that this defect can turn positive (a donor level), and that it is stable at a charge of +1 and 0. A level counts here however deep it is, and needn't dope the crystal. Further charges may be stable in each. The one level that can be compared is (+1/0): r²SCAN+rVV10, HSE06 and DD-RSH-CAM make it shallow by the same hydrogen-like model, and differ by under 1% of the gap. These results aren't independent: the hybrids start from r²SCAN+rVV10's structures and spins, or from each other's, and try no other charge, and r²SCAN+rVV10 takes HSE06's band edges.", "formation_energy_from_the_elements_in_mid_gap": {"about": "The guest comes from its element at 0 K, and any atom that it replaces returns to its own, so no compound limits their chemical potentials. The Fermi level is in the middle of HSE06's gap, and each method has its own lowest charge there. The elements have r²SCAN's structures and magnetic orders in each method, but for weak moments and moves worth under 0.05 eV, and any change that r²SCAN found in a larger supercell is added in each. Unless it's noted otherwise, the r²SCAN and rev-vdW-DF2 values are VASP's, shifted by our DFT code's difference from it on single points in r²SCAN. The HSE06 value comes from the same code and supercells as its levels, with no dispersion forces. The rev-vdW-DF2 value comes from single points in VASP on r²SCAN's structures and spins, at each charge within 0.5 eV of the lowest in r²SCAN. HSE06's and rev-vdW-DF2's formation energies haven't been checked against measurements. The 4f electrons of Er are held in the core, in the metal too, which may move all these values alike by some tenths of an eV.", "r²SCAN+rVV10": {"program": "VASP, shifted towards our DFT code", "charge": 1, "energy_eV": -4.14}, "HSE06": {"program": "our DFT code", "charge": 1, "energy_eV": -4.28, "by_charge_with_fermi_level_at_valence_band_top_eV": {"+1": -4.68}}, "rev-vdW-DF2": {"program": "VASP, shifted towards our DFT code", "charge": 1, "energy_eV": -3.74}, "agreement": {"on_the_sign": "they agree", "spread_eV": 0.54, "spread_as_percent_of_the_mean_size": 13}}, "explaining_quantities": {"about": "These are for the first supercell, and the charges that came out stable, except those whose energy is only an estimate. Each functional relaxes from the last one's structure, and stops once it's predicted to gain under 8 meV more (16 in r²SCAN, after its first step), so distances may be a few hundredths of an Å off its own minimum, or still the last one's. One k-point can split bonds that should be equal, by as much as 6% for a soft centre in a narrow gap, and so a splitting of that size doesn't show a real distortion. A guest's move off its site may be false too. Orbitals are Kohn–Sham ones at the supercell's one k-point, which misses the band edges, and count from that functional's own valence-band top with no correction for the cell's charge, so they aren't transition levels. The nearest atoms needn't all be bonded.", "host_band_edges_on_r²SCAN+rVV10's_structure_with_the_mean_potentials_aligned": {"r²SCAN+rVV10": {"valence_band_top_eV": 0.0, "conduction_band_bottom_eV": 0.6}, "HSE06": {"valence_band_top_eV": -0.15, "conduction_band_bottom_eV": 0.66}}, "host_static_permittivity_in_r²SCAN_principal_values": [217.1, 217.1, 217.1], "r²SCAN+rVV10": {"moments_and_shares": "within VASP's atomic spheres", "nearest_atoms_of_the_replaced_atom_Å": {"S": [2.97, 2.97, 2.97, 2.97, 2.97, 2.97]}, "by_charge": {"+1": {"no_atom_moved_in_this_functional": true, "nearest_atoms_Å": {"S": [2.74, 2.74, 2.76, 2.76, 2.77, 2.77]}, "guest_off_its_site_Å": 0.01, "largest_move_of_a_host_atom_Å": 0.24, "the_cell's_moment_μB": 0, "highest_filled_orbital": {"eV": -0.43, "percent_on_the_guest": 1}, "lowest_empty_orbital": {"eV": 0.96, "percent_on_the_guest": 1}}}}, "HSE06": {"moments_and_shares": "Hirshfeld's and Voronoi's, in our DFT code", "nearest_atoms_of_the_replaced_atom_Å": {"S": [2.97, 2.97, 2.97, 2.97, 2.97, 2.97]}, "by_charge": {"+1": {"nearest_atoms_Å": {"S": [2.75, 2.76, 2.78, 2.78, 2.78, 2.78]}, "guest_off_its_site_Å": 0.0, "largest_move_of_a_host_atom_Å": 0.22, "the_cell's_moment_μB": 0, "highest_filled_orbital": {"eV": -0.48, "percent_on_the_guest": 1}, "lowest_empty_orbital": {"eV": 1.2, "percent_on_the_guest": 0}}}}, "DD-RSH-CAM": {"moments_and_shares": "Hirshfeld's and Voronoi's, in our DFT code", "nearest_atoms_of_the_replaced_atom_Å": {"S": [2.97, 2.97, 2.97, 2.97, 2.97, 2.97]}, "by_charge": {"+1": {"nearest_atoms_Å": {"S": [2.76, 2.76, 2.78, 2.78, 2.78, 2.78]}, "guest_off_its_site_Å": 0.0, "largest_move_of_a_host_atom_Å": 0.22, "the_cell's_moment_μB": 0, "highest_filled_orbital": {"eV": -0.51, "percent_on_the_guest": 1}, "lowest_empty_orbital": {"eV": 1.0, "percent_on_the_guest": 0}}}}}, "structure": {"host": {"relaxed_in": "r²SCAN+rVV10", "relaxed_by": "our DFT code", "cell": {"a": 5.942}, "sites": [["Pb", "4a", 0, 0, 0], ["S", "4b", 0.5, 0.5, 0.5]], "starting_structure": "a measured one from the Crystallography Open Database"}, "defect_in_r²SCAN+rVV10": {"supercell_vectors_Å": [[8.913, 0.0, -8.913], [0.0, 8.913, -8.913], [8.913, 8.913, 0.0]], "the_16_nearest_atoms_from_the_guest_by_charge_Å": {"+1": [["S", 0.01, 2.74, 0.0], ["S", 0.0, -2.74, 0.0], ["S", -0.01, 0.0, 2.76], ["S", -2.76, 0.01, 0.0], ["S", 2.77, 0.0, -0.01], ["S", 0.01, 0.01, -2.77], ["Pb", -2.96, -2.97, 0.0], ["Pb", 0.01, -2.97, -2.95], ["Pb", 0.01, -2.97, 2.97], ["Pb", 2.97, -2.97, 0.01], ["Pb", 0.0, 2.98, 2.96], ["Pb", -2.96, 2.98, 0.0], ["Pb", 2.96, 2.98, 0.0], ["Pb", 0.0, 2.99, -2.96], ["Pb", -2.98, 0.01, 2.98], ["Pb", 2.98, 0.01, -2.98]]}}}, "notes": {"on all the methods": ["Charges from +1 to −1 were calculated, in a supercell of 54 atoms whose images lie 12.6 Å apart. There, at one mean-value k-point, away from Γ, VASP relaxed 13 defect structures with PBEsol, and then, with r²SCAN+rVV10, the best at each charge that the defect held. A relaxation stops, often at its first step in the second functional, once it is predicted to gain under 4 meV more in the first or 8 meV in the second (16 after its first step), and that gain is counted. One that runs out of steps may have up to 50 meV left. The size correction (after Kumagai and Oba) uses a static permittivity of over 200. Of the structures in PBEsol, 4 began from random distortions, at a charge of +1. Where PBEsol left other forms near the best there, the lowest few were relaxed in r²SCAN+rVV10 too. That stage found no clearly lower state that is counted.", "The 4f electrons of Er are held in the core, so any band edge, level or trapping that they would bring is left out. At a charge of −1 the extra electrons spread widely from each of the search's usual starting structures that settled in PBEsol, whose conduction band lies too low. So three distorted starting structures were relaxed again at a k-point where that band lies 1.00 eV higher. None gave a settled structure with those electrons localised in the gap. A DX centre isn't ruled out.", "Only the nearest neighbours are listed, so longer bonds may be left out.", "Every value leaves out spin–orbit coupling, which in r²SCAN+rVV10 narrows the host's gap by 0.48 eV (82%).", "The host was relaxed with its symmetry kept. On a coarser k-mesh that both codes took, VASP's gap with the supercell's PAW files differs from our DFT code's in HSE06 by +0.011 eV (+1.4%), and in DD-RSH-CAM by +0.051 eV (+8.7%). The conduction-band bottom is set by our DFT code's gap, so depths below it from VASP's cells would change by as much against VASP's own.", "DD-RSH-CAM's share of exact exchange comes from the electronic permittivity in r²SCAN, and wasn't made self-consistent. Fitted to the screening in the random-phase approximation on r²SCAN's bands, its inverse range is 1.22 Å⁻¹.", "Spin–orbit coupling closes the host's gap in r²SCAN, or nearly does, and may invert its bands, so that gap's change may understate how far the edges move.", "The search can still miss a lower structure. In 91 settled defects of a random sample, twelve further random starting structures at each charge that they held lowered the least energy at some Fermi level by over 0.1 eV in 11, in r²SCAN's first supercell. The median of those falls was 0.4 eV (17% of the gap), and the largest 1.9 eV. Counting unstable charges too, 27 of 424 states fell by over 0.1 eV. This record's values include no such further random structures.", "To scale any error here, 0.1 eV is 12% of this crystal's gap in HSE06. The tests and other runs of ours that the methods' notes cite mostly used earlier builds of the programs."], "on r²SCAN+rVV10": ["Aligned by the mean electrostatic potential, HSE06's valence-band top lies 0.15 eV below r²SCAN+rVV10's, and its conduction-band bottom 0.06 eV above r²SCAN+rVV10's, whose gap is 0.60 eV with the supercell's settings. Unless it is said below, a deep level stays put while those edges move, so its depth changes by that edge's shift.", "With r²SCAN+rVV10, VASP also relaxed the states that are stable or nearly so in a larger supercell, of 128 atoms whose images lie 16.8 Å apart, and corrected them likewise. That changed their energies by +0.09 eV at +1. In that cell they and the perfect crystal were last relaxed with four k-points in place of one, which by itself changed their energies by up to 0.03 eV. The results include those changes, while the structures are the first cell's. Any other charge takes the change of the nearest one that was repeated. Counting from the valence-band top, the first cell alone gave (+1/0) shallow, under 0.01 eV from the conduction-band bottom by a hydrogen-like model.", "The level (+1/0) is shallow: no deeper state of its electron was found by a search that began in PBEsol, and a hydrogen-like model with a calculated band mass of 0.19 free-electron masses binds it by under 0.01 eV.", "At a charge of +1, it has 6 S at 2.74 to 2.77 Å, where Pb had 6 S at 2.97 Å.", "With the Fermi level less than 0.60 eV above the valence-band top its energy is below zero, so it would form until it had pushed the Fermi level back.", "The chemical potentials rest on energies at 0 K in r²SCAN+rVV10, by our DFT code, of the elements, the host and any competing phases, each relaxed within its symmetry and searched for lower magnetic states in small cells. Those phases were picked from lists of known and predicted crystals by earlier calculations and learned potentials' estimates, so one may have been missed. Unmeasured cells that seem to be only the host with a little of the guest weren't counted.", "In our DFT code's runs too the 4f electrons of Er were held in the core, which can put a potential that is counted from the metal some tenths of an eV off."], "on HSE06": ["Our DFT code then relaxed the perfect cell and two of the defect's structures in HSE06, on the same lattice but without dispersion forces. The perfect cell's atoms hardly moved. The valence-band top is the perfect cell's highest level, moved by HSE06's step from its k-point to the true top, and the gap of 0.8 eV is HSE06's by our DFT code.", "At each structure's end our DFT code searched for a lower electronic state, with the net spin free. The atoms were held in that search, so it can miss a state that is lower only once they have moved. For the states that count it found none more than 0.03 eV lower.", "With r²SCAN+rVV10, VASP also relaxed the states that are stable or nearly so in a larger supercell, of 128 atoms whose images lie 16.8 Å apart, and corrected them likewise. That changed their energies by +0.09 eV at +1. In that cell they and the perfect crystal were last relaxed with four k-points in place of one, which by itself changed their energies by up to 0.03 eV. HSE06 wasn't run in that cell, and its energies at those charges are given the same changes. Any other charge takes the change of the nearest one that was repeated.", "As the Fermi level rises through the gap, the defect's charge goes from +1 to 0. (+1/0) is shallow: no deeper state of its electron was found, and a hydrogen-like model with a calculated band mass of 0.19 free-electron masses binds it by under 0.01 eV. No negative state was found to be stable in the gap.", "Counting from the valence-band top, the study from r²SCAN+rVV10's energies, in the same gap, has (+1/0) shallow, under 0.01 eV from the conduction-band bottom by a hydrogen-like model.", "At a charge of +1, it has 6 S at 2.75 to 2.78 Å, where Pb had 6 S at 2.97 Å.", "In HSE06 some of the charge is in a band at a charge of 0, so that state is left out.", "The defect's own relaxation in HSE06 gained 0.00 eV at +1.", "These further numbers aren't settled. A state at a charge of 0 isn't counted, since some of the charge is in a band. If it is counted, then by HSE06's own states, at +1 and 0, (+1/0) lies 0.27 eV inside the conduction band. The energy of so spread an electron depends on the cell. At its one k-point, the perfect crystal's lowest empty level lies 0.35 eV above the conduction-band bottom, and the electron gains up to 0.09 eV by exchange with itself.", "A shallow level's depth isn't the hybrid's own, since the model takes the mass and permittivity that the study in r²SCAN used."], "on DD-RSH-CAM": ["Our DFT code then relaxed the perfect cell and two of the defect's structures in DD-RSH-CAM, on the same lattice but without dispersion forces. The perfect cell's atoms hardly moved. The valence-band top is the perfect cell's highest level, moved by DD-RSH-CAM's step from its k-point to the true top, and the gap of 0.6 eV is DD-RSH-CAM's by our DFT code. DD-RSH-CAM's share of exact exchange falls from 100% at short range to 7% at long range, which is the inverse of the crystal's electronic permittivity, and is half way between at 0.4 Å.", "At each structure's end our DFT code searched for a lower electronic state, with the net spin free. The atoms were held in that search, so it can miss a state that is lower only once they have moved. For the states that count it found none more than 0.03 eV lower.", "With r²SCAN+rVV10, VASP also relaxed the states that are stable or nearly so in a larger supercell, of 128 atoms whose images lie 16.8 Å apart, and corrected them likewise. That changed their energies by +0.09 eV at +1. In that cell they and the perfect crystal were last relaxed with four k-points in place of one, which by itself changed their energies by up to 0.03 eV. DD-RSH-CAM wasn't run in that cell, and its energies at those charges are given the same changes. Any other charge takes the change of the nearest one that was repeated.", "As the Fermi level rises through the gap, the defect's charge goes from +1 to 0. (+1/0) is shallow: no deeper state of its electron was found, and a hydrogen-like model with a calculated band mass of 0.19 free-electron masses binds it by under 0.01 eV. No negative state was found to be stable in the gap.", "Counting from the valence-band top, the study from r²SCAN+rVV10's energies, in HSE06's gap of 0.8 eV, has (+1/0) shallow, under 0.01 eV from the conduction-band bottom by a hydrogen-like model.", "At a charge of +1, it has 6 S at 2.76 to 2.78 Å, where Pb had 6 S at 2.97 Å.", "In DD-RSH-CAM some of the charge is in a band at a charge of 0, so that state is left out.", "The defect's own relaxation in DD-RSH-CAM gained 0.01 eV at +1.", "These further numbers aren't settled. A state at a charge of 0 isn't counted, since some of the charge is in a band. If it is counted, then by DD-RSH-CAM's own states, at +1 and 0, (+1/0) lies 0.27 eV inside the conduction band. The energy of so spread an electron depends on the cell. At its one k-point, the perfect crystal's lowest empty level lies 0.37 eV above the conduction-band bottom, and the electron gains up to 0.12 eV by exchange with itself.", "A shallow level's depth isn't the hybrid's own, since the model takes the mass and permittivity that the study in r²SCAN used."]}, "run_times": ["HSE06 single point, with a search for lower states, in our DFT code (54 atoms): 358 s on 8 vCPUs (Intel Xeon).", "HSE06 relaxation, with a search for lower states, in our DFT code, 3 runs (54 atoms): 147 to 584 s each on 8 vCPUs (AMD EPYC, Intel Xeon).", "HSE06 band edges of the host in our DFT code (2 atoms): 31 s on 16 vCPUs (Intel Xeon).", "DD-RSH-CAM single point, with a search for lower states, in our DFT code (54 atoms): 508 s on 8 vCPUs (AMD EPYC).", "DD-RSH-CAM relaxation, with a search for lower states, in our DFT code, 3 runs (54 atoms): 325 to 1,039 s each on 8 vCPUs (AMD EPYC, Intel Xeon).", "DD-RSH-CAM band edges of the host in our DFT code (2 atoms): 38 s on 16 vCPUs (Intel Xeon).", "HSE06 single point of a reference in our DFT code, 2 runs (1 to 2 atoms): 21 to 53 s each on 8 vCPUs (AMD EPYC, Intel Xeon).", "r²SCAN+rVV10 single point, with a search for lower states, in our DFT code, 2 runs (54 atoms): 73 to 112 s each on 8 vCPUs (AMD EPYC, Intel Xeon).", "r²SCAN+rVV10 single point of a reference in our DFT code, 2 runs (1 to 2 atoms): 3 to 5 s each on 8 vCPUs (AMD EPYC)."]}